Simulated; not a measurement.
{"formula": "CoTaSe2", "space_group": "P2_1/c", "property": "plasma frequency and Fermi velocity", "method": {"name": "r²SCAN+rVV10", "program": "The DFT code and BoltzTraP2 26.3.1", "known_error": "In our tests on 28 metals, its plasma frequencies missed the measured ones by 13% in the median and were mostly too high, most of all in the magnets Fe and FeSn, at 1.7 and 2.6 times the measured."}, "notes": ["BoltzTraP2 interpolated the bands from 938 irreducible k-points. The sums over the Fermi surface are at 300 K, without spin–orbit coupling. The plasma frequency is Drude's, unscreened. All electrons are taken to have one mean free path λ, which isn't calculated. Correlations that make electrons heavier are left out.", "These are the figures of the magnetic order that is given, and can change much with that order.", "The remaining notes are on the crystal's structure and ground state.", "r²SCAN+rVV10 can give a metal moments that are too large, or that the real one lacks, and can choose the wrong order.", "r²SCAN puts the magnetic metals Cr, Fe and Co too low in energy beside many of their compounds, so this crystal's energy above the hull may be too high."], "caution": "Some of these results are doubtful; see the notes after them.", "structure": {"cell": {"a": 7.607, "b": 6.063, "c": 7.632, "beta": 117.92}, "sites": [["Co", "4e", 0.1175, 0.151, 0.0593], ["Ta", "4e", 0.026, 0.5263, 0.8204], ["Se", "4e", 0.2207, 0.7526, 0.1472], ["Se", "4e", 0.3145, 0.2516, 0.4046]], "relaxed_in": "r²SCAN+rVV10", "starting_structure": "a calculated one from the Alexandria database"}, "values": {"plasma_frequency_eV": 0.43, "rms_fermi_velocity_1e5_m_per_s": 1.42, "resistivity_times_mean_free_path_1e-16_ohm_m2": 408, "lowest_plasma_frequency_eV": 0.35, "highest_plasma_frequency_eV": 0.53, "resistivity_times_mean_free_path_along_best_axis_1e-16_ohm_m2": 291, "resistivity_times_mean_free_path_along_worst_axis_1e-16_ohm_m2": 554}, "ground_state": {"method": "r²SCAN+rVV10", "program": "dft", "energy_above_hull_meV_per_atom": 137, "magnetic_order": "antiferromagnetic"}, "notes_on_the_results": {"notes": ["The plasma frequency is 0.53 eV at 10° from c, 0.40 along b and 0.35 at 10° from the normal to the bc plane, with a root mean square of 0.43. On their own k-mesh, these sums have 0.069 states per eV and atom at the Fermi level.", "The resistivity times λ is 291 × 10⁻¹⁶ Ω m² at 10° from c, 470 along b and 554 at 10° from the normal to the bc plane, with a harmonic mean of 408.", "In this method it has few carriers, whose number rests on a slight overlap of the bands, so these figures are only rough.", "The remaining notes are on the crystal's structure and ground state.", "The ground state's bands, in r²SCAN+rVV10, touch or overlap only slightly, and that functional can close a real gap."]}, "run_times": {"this_property": ["r²SCAN+rVV10 single point with band energies, 6 runs (16 atoms, 336 k-points, spin-polarised): from 95 s (bands at 122 k-points) to 4.5 min (bands at 320 k-points) on 16 vCPUs (Intel Xeon), summing to 18 min.", "BoltzTraP2, band interpolation and Boltzmann transport, 3 runs (16 atoms, 12 bands): from 4 s (122 irreducible k-points) to 8 s (938 irreducible k-points) on 4 vCPUs (AMD EPYC), summing to 17 s.", "Together these used 4.8 vCPU-hours."]}}